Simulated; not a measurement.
{"property": "adsorption energy", "adsorbate": "H2S", "adsorbate_name": "hydrogen sulfide", "adsorbate_formula": "H2S", "surface": "bare anatase TiO₂(101)", "series": ["Adsorption of the hydrides of Si, P, S and Cl on bare anatase TiO₂(101), changing the element", "Adsorption of the hydrides of group 16 on bare anatase TiO₂(101), changing the element", "Adsorption of H2S and the thiols, RSH, on bare anatase TiO₂(101), changing the group R", "Adsorption of H2S on bare oxides, changing the oxide", "Adsorption of H2S on bare TiO₂ and SrTiO₃, changing the form and face"], "definition": "The energy of the slab with one adsorbate, less those of the relaxed clean slab and the free adsorbate, so that a negative one means binding. It has no zero-point, thermal or spin–orbit term.", "method": "Plane-wave PAW DFT, with a dipole correction and Gaussian smearing of 0.01 eV, extrapolated to none. r²SCAN+rVV10 relaxed the slabs at a cutoff of 570 eV with the Γ point. rev-vdW-DF2, RPBE-D3, HSE06-D3 and ωB97M-V are self-consistent single points on those structures, at 510 eV (570 for ωB97M-V). D3 is the dftd3 library's, with zero damping for RPBE and Becke–Johnson damping for HSE06. The free adsorbate is in a box, at Γ. The DFT code's cutoffs are the middle of a smooth edge, and its single points have its search for lower electronic states. The slab's runs have no spin, and that with the adsorbate was tested for a magnetic state.", "slab": "The slab was cut from the bulk crystal, with 4 corrugated layers, of which the lowest is held. Its back is bare and relaxed. Its cell has 96 O and 48 Ti, and one adsorbate on one side, which is 0.86 per nm².", "search": "The learned potential PET-MAD with D3 proposed poses from 80 starts and 24 further moves. DFT took a few steps in 10 trials, and went on to relax 4. The search was for the whole molecule, and didn't look for its reactions, whose products may lie much lower. Starts were put in contact, so a barrier may lie between the gas and a structure here.", "known_errors": "Against 25 measured energies of small molecules on bare MgO, TiO₂ and ZnO, r²SCAN+rVV10 passed our check. It missed them by 0.12 eV on average (20% of their mean), always binding too strongly, and changes between like cases by 0.08 eV (23%). The other methods' errors in the energies were 9% in rev-vdW-DF2, 17% in RPBE-D3, 24% in HSE06-D3 and 19% in ωB97M-V. None of those adsorbates had S, so this case counts as unchecked. In 76 adsorptions of molecules on silicon and, less often, its oxide and nitride, mostly weak ones, the mean differences from our values corrected to CCSD(T) were 8% (0.05 eV) for r²SCAN+rVV10, 10% for rev-vdW-DF2, 12% for ωB97M-V, 15% for RPBE-D3 and 17% for HSE06-D3. In 70 random cases, two searches that were at least as thorough as this one differed by over 0.05 eV in five (by up to 1.2 eV, or about 50%), and in a sixth only one of them found a minimum with the molecule whole. So a lower structure is missed in a few per cent or more. In 25 cases, 1.3 to 2 times the area moved the energy by 0.02 eV on average (1%), and 0.19 at most. In 27 cases on nine crystalline faces, a slab half as thick again moved it by 0.01 eV on average (1%) and 0.08 at most, but on rutile TiO₂(110) the thickness moved it by up to 0.3 eV (12%).", "adsorption_energy_eV": {"r²SCAN+rVV10": -0.75, "rev-vdW-DF2": -0.66, "RPBE-D3": -0.64, "HSE06-D3": -0.8, "ωB97M-V": -0.71}, "agreement": "The 5 functionals agree on the sign. They span 0.16 eV, or 21% of r²SCAN+rVV10's value.", "log10_of_the_desorption_rate_per_s": {"about": "Only an estimate, which takes the binding energy for the barrier. Its prefactor of 1e15 per second is assumed, and could be off by two or three powers of ten. Each 0.1 eV of error in the energy is about another, and r²SCAN+rVV10 mostly binds too strongly, so the true rate is probably higher, and may lie outside the range. A reaction may come first.", "150 °C": {"r²SCAN+rVV10": 6, "range_over_the_functionals": [5, 7]}, "300 °C": {"r²SCAN+rVV10": 8, "range_over_the_functionals": [8, 9]}}, "in_r²SCAN+rVV10": {"geometry": {"about": "A bond here is a distance within 0.4 Å of the sum of two covalent radii, or 0.3 Å with H.", "binding": "Its S is bonded to 1 Ti of the surface. It donates 2 hydrogen bonds.", "bonds_to_the_surface": {"adsorbate S (which had bonds to 2 H) to surface Ti (which had bonds to 5 O)": {"ang": [2.79], "bond_index_ICOBI": [0.28]}}, "hydrogen_bonds_ang": [{"adsorbate S–H···O": 2.25}, {"adsorbate S–H···O": 2.25}], "height_of_its_lowest_S_over_the_outermost_O_ang": 1.78, "its_most_changed_bonds_free_and_adsorbed_ang": {"S–H": [[1.341, 1.35], [1.341, 1.35]]}, "angles_free_and_adsorbed_deg": {"at its bonded S": [[91.9], [90.8]]}, "largest_move_in_the_slab_but_for_H_ang": {"Ti": 0.13}, "shortest_distance_to_its_periodic_images_ang": 9.39}, "parts_of_the_energy_eV": {"straining_the_slab": 0.13, "straining_the_adsorbate": 0.0, "joining_the_two_in_those_shapes": -0.88}, "rVV10's_term_within_the_whole_eV": -0.17, "bader_charges_e": {"net_on_the_adsorbate's_atoms": 0.08, "at_its_closest_bonds_before_and_after": {"adsorbate S (which had bonds to 2 H)": [0.06, -0.05], "surface Ti (which had bonds to 5 O)": [2.29, 2.3]}}, "dipole_of_the_free_adsorbate_debye": 1.01, "shift_of_the_vacuum_level_on_adsorption_eV": -0.22, "vibrations": {"about": "Harmonic and unscaled. The slab is fixed but for atoms bonded to the adsorbate (unless 6.5 or more times as heavy as their partner), so some modes are partly the slab's. The zero-point change is with all of it fixed. The adsorbed list has only modes with over 12% of their kinetic energy on the adsorbate. Modes against the surface are rough, and those under 100 cm⁻¹ aren't listed.", "free_per_cm": [2717, 2702, 1202], "adsorbed_per_cm": [2617, 2612, 1191, 524, 522, 152, 140], "change_of_zero_point_energy_on_adsorption_eV": 0.08}, "other_relaxed_structures": [{"binding": "Its S is bonded to 1 Ti of the surface. It donates 1 hydrogen bond.", "closest_bonds": ["adsorbate S (which had bonds to 2 H) to surface Ti (which had bonds to 5 O), 2.78 Å"], "energy_from_the_same_zero_eV": -0.73}], "structure": {"about": "In Å, from the slab's nearest atom, with z along the outward normal.", "cell_ang": [[11.325, 0.0, 0.0], [0.0, 10.247, 0.0], [0.0, 0.0, 30.0]], "adsorbate": ["S 1.88 2.30 1.80", "H 0.92 1.39 1.51", "H 2.85 1.41 1.51"], "nearest_atoms_of_the_slab": ["O 0.00 0.00 0.00", "O 3.74 0.00 0.00", "Ti 1.87 3.48 -0.73", "O 3.78 2.99 -0.65", "O -0.04 2.99 -0.65", "Ti 3.76 1.17 -1.44", "O 1.87 1.56 -1.44", "Ti -0.02 1.17 -1.44", "O 1.87 5.12 0.07", "Ti -0.01 -1.62 -0.86"]}}, "orbital_levels_from_the_vacuum_eV": {"about": "A thin slab's edges differ from a thick crystal's, and may be those of either face. An empty level within 1.2 eV of the vacuum is left out.", "r²SCAN+rVV10": {"clean_slab_over_the_whole_zone": {"highest_filled": -7.73, "lowest_empty": -4.96}, "free_adsorbate": {"highest_filled": -6.54}, "clean_slab_on_the_mesh": {"highest_filled": -7.85, "lowest_empty": -4.96}, "with_the_adsorbate_on_the_mesh": {"highest_filled": -7.47, "lowest_empty": -4.75, "shares_of_those_on_the_adsorbate": [0.66, 0.0]}}, "HSE06": {"clean_slab_over_the_whole_zone": {"highest_filled": -8.46, "lowest_empty": -4.55}, "free_adsorbate": {"highest_filled": -7.17}, "clean_slab_on_the_mesh": {"highest_filled": -8.58, "lowest_empty": -4.55}, "with_the_adsorbate_on_the_mesh": {"highest_filled": -8.07, "lowest_empty": -4.33, "shares_of_those_on_the_adsorbate": [0.71, 0.0]}}}, "runs_below": "They are those on the slab with its adsorbate, and any that ran out of memory. The references' had like inputs, and are left out with their warnings. The first steps were stopped after six on purpose, which the DFT code can call a failure.", "run_times": ["search for poses with the learned potential PET-MAD-S 1.6.0 and D3 (147 atoms): 944 s on 16 vCPUs (AMD EPYC).", "r²SCAN+rVV10 first steps from several poses in the DFT code, 3 runs (147 atoms): 213 to 343 s each on 8 vCPUs (AMD EPYC).", "r²SCAN+rVV10 relaxation, 2 runs (147 atoms): 145 to 168 s each on 8 vCPUs (AMD EPYC).", "r²SCAN+rVV10 forces at displaced structures, for vibrations, in the DFT code (147 atoms): 764 s on 8 vCPUs (AMD EPYC).", "r²SCAN+rVV10 single point, 2 runs (147 atoms): 219 to 311 s each on 8 vCPUs (AMD EPYC).", "rev-vdW-DF2 and RPBE single points (147 atoms): 59 s on 8 vCPUs (AMD EPYC).", "HSE06 single point (147 atoms): 18 s on one H100.", "ωB97M-V single point (147 atoms): 26 s on one H200."]}